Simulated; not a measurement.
{"formula": "CaPdAu11", "space_group": "C2/m", "property": "orbital make-up of the electronic states", "method": {"name": "r²SCAN, with Löwdin's projections of the states", "program": "our DFT code", "known_error": "In our tests on 61 crystals, our DFT code and VASP agreed within 0.05 eV on a centre and 1 point on a share nine times in ten, but another choice of orbitals often changes a share by 10 to 60% of itself, and typically moves a centre by 0.1 eV, or by 0.3 for an early metal's d and 0.7 for a metal's p."}, "notes": ["Our DFT code projects the states on free atoms' orbitals, made orthogonal by Löwdin's method, and our own script averages over energy, so counts and shares are approximate.", "A shell's centre is the mean energy of the middle 80% of its filled states, over all its element's atoms, and its marks are the means around their 10% and 90% points. Its count includes its share of the bonds, so a formally empty shell has one too.", "Energies are from the Fermi level, and states are counted down to −12 eV. A shell may have gaps between its marks, so its centre is a mean and needn't be a level. Weight in a distant band can pull a mark far out, and the centre too.", "Densities of states are of both spins, and are converged to about 5%, except beside narrow peaks and in dips. Those at the Fermi level are averaged over about 0.1 eV, so beside a steep edge they take in its tail.", "The empty d shell of Ca is projected on for the shares, and not for the counts.", "The d shell of Ca is wide enough to take in part of the neighbours' states, so its weight at the Fermi level can be too high.", "These states are calculated without spin–orbit coupling, which would split Au 5d."], "caution": "Some of these results are doubtful; see the notes after them.", "values": {"filled_shells": {"Pd 4d": {"electrons_per_atom": 9.5, "centre_eV": -2.53, "lower_mark_eV": -5.3, "upper_mark_eV": -1.2}, "Au 5d": {"electrons_per_atom": 9.8, "centre_eV": -4.18, "lower_mark_eV": -6.1, "upper_mark_eV": -2.2}}, "states_at_the_fermi_level_per_eV_per_atom": 0.27, "mean_states_per_eV_per_atom_in_ranges_from_the_fermi_level": {"−1.5 to 0 eV": 0.41, "−0.3 to 0 eV": 0.28, "0 to 0.3 eV": 0.25, "0 to 1.5 eV": 0.29}, "shares_at_the_fermi_level_percent": {"Au 5d": 26, "Pd 4d": 9, "Ca 3d": 5, "the rest": 60}, "states_at_the_fermi_level_per_eV_per_atom_of_its_element": {"Ca 3d": 0.19, "Pd 4d": 0.3, "Au 5d": 0.083}}, "structure": {"cell": {"a": 5.689, "b": 13.261, "c": 7.07, "beta": 112.57}, "sites": [["Ca", "2a", 0, 0, 0], ["Pd", "2c", 0, 0, 0.5], ["Au", "2d", 0, 0.5, 0.5], ["Au", "4e", 0.25, 0.25, 0], ["Au", "8j", 0.1115, 0.3926, 0.2172], ["Au", "8j", 0.16, 0.1702, 0.3479]], "relaxed_in": "r²SCAN", "starting_structure": "a calculated one from the Alexandria database"}, "ground_state": {"method": "r²SCAN", "program": "our DFT code", "energy_above_hull_meV_per_atom": 28, "magnetic_order": "none"}, "notes_on_the_results": {"notes": ["Within 1.5 eV of the Fermi level the density of states, per eV and atom and averaged over about 0.1 eV, is highest (0.87) at the lower end of that range. Within 1.5 eV of the Fermi level it is lowest (0.24) at +0.25 eV.", "The rest of the states lies in shells that aren't named, such as most elements' outer s, or in no orbital, as between the atoms. At the Fermi level it is so large that the named shells are a poor description. Most metals' empty p shells aren't projected on, so their neighbours' counts and shares take in part of that weight."]}, "run_times": {"this_property": ["Our DFT code, r²SCAN single point with density of states, 2 runs (13 atoms, 294 k-points, 1,960-point k-mesh for the density of states): 66 s to 2.5 min each on 16 vCPUs.", "Of these, the runs added for the analysis of the shells (methods run: r²SCAN) used 39 vCPU-minutes.", "Of these, the runs added for the analysis of the Fermi level (methods run: r²SCAN) used 18 vCPU-minutes.", "A calculation may also rest on runs that weren't added for it."]}}